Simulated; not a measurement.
{"material": "amorphous Si₃N₄", "defect": "La in place of Si", "method": "These results are calculated by density functional theory, in the hybrid HSE06 unless a key names another functional. The film is modelled by 6 periodic cells, with no surface, which were chosen from 32 for a low energy, a wide gap and few dangling bonds. First learned NEP potentials quenched them from the melt at about 20 K/ps and a chosen density, with springs against gas molecules, and the learned PET-MAD-S 1.6 annealed those. r²SCAN then aged each by keeping whichever of over 100 local disturbances lowered it, and r²SCAN+rVV10 relaxed it to zero stress. Plain r²SCAN then relaxed its atoms once more. Each site is a random Si atom of a cell. The film only relaxes about the defect, and isn't melted or annealed with it, so an impurity that was there during growth may be bonded otherwise. Our plane-wave PAW DFT code relaxed each charge at fixed volume and spin, first in r²SCAN (500 eV) from distorted starts and from the neighbouring charges' structures, and then in HSE06 (450 eV) from the best of those, at Γ. Spin–orbit coupling and zero-point motion are left out. Charged cells have Kumagai and Oba's correction, and vertical levels that of Gake et al., both in our own code, with the film's dielectric constants from perturbation theory in r²SCAN, at Γ in one to three of its cells.", "known_error": "In our tests, mostly on vacancies, H and main-group guests in oxides and nitrides, a site's thermodynamic level in HSE06 moved by 0.05 eV in VASP at the same structures (root mean square), by 0.2 in a cell four times as large, and by 0.2 with 60% more starts, which moved a mean of six sites by 0.1. Most hardly moved, and a few by 1 eV or more. Those starts moved HSE06's vertical levels by 0.4 eV, and formation energies in both HSE06 and r²SCAN by 0.2, apart from two sites in Si₃N₄. Where we compared them, HSE06's gaps of such cells lay from about 1.5 eV under measured ones (SiO₂ and AlN) to about 1 over (Nb₂O₅), so whether a level near an edge is in a real film's gap isn't settled.", "check_against_measurements": "We found no measured level of an identified defect in an amorphous nitride. In HSE06, eleven vertical levels in amorphous oxides were 0.9 eV from measured absorption, photoemission and detrapping energies (root mean square), which misses our bar of 0.6, though an absorption also has the attraction that these leave out. The error in a change was 1.2 eV, against 2.1 for predicting none. HSE06's thermodynamic levels in two silicate glasses failed against redox potentials in melts: under 80% of pairs were in order, and changes were worse than predicting none. A melt compensates each charge and these cells don't, and the errors follow the defect's charge, by about 1 eV for each unit.", "definitions": "A level is the Fermi level at which two relaxed charges are equal in energy, whatever barrier lies between them. A vertical level keeps the atoms of its first charge, and has no attraction between electron and hole. Each method's edges are its own highest filled and lowest empty levels of the same cell with nothing added. They can be tail states, and they and the film's own traps can lie on the miscoordinated atoms that a fast quench leaves. U is the level at which a charge gains an electron less that at which it loses one. It is given only at sites where every carrier is on or beside the defect, and the spin on the La changes in both steps with no bond between anions made or broken, so its mean needn't be the difference of the mean levels. A carrier counts as spread if under about half of it lies in a sphere of 15 atoms' volume. So small a cell can't hold a shallow, hydrogen-like state. A state with no unpaired electron is spin-restricted. Each method has its own state of each charge, which is the lowest that it found, except that one with a spread carrier has to be 0.7 eV lower to count, and one with a carrier trapped elsewhere 0.5 eV. Charges that weren't tried can be lower, as the film itself can trap further carriers. A bond is any contact within 0.45 Å of the covalent radii's sum that no third atom bridges at over 80°. Formation energies have the Fermi level at the method's own valence edge, and exchange atoms with double hcp La and Si. They leave out what the glass itself gained, where undoing the defect shows a gain. If the La held all the change, its formal valence would be the charge plus 4.", "charges_tried": ["0", "−1"], "sites": 6, "levels": [{"charges": "0/−1", "above_valence_edge_in_hse06_ev": {"mean": 0.82, "standard_deviation": 0.15, "sites": 6}, "below_conduction_edge_in_hse06_ev": {"mean": 3.39, "standard_deviation": 0.3, "sites": 6}, "above_valence_edge_by_site_in_hse06_ev": [0.54, 0.94, 0.76, 0.93, 0.92, 0.85], "above_valence_edge_where_all_carriers_are_on_or_beside_the_defect_in_hse06_ev": {"mean": 0.69, "standard_deviation": 0.22, "sites": 2}, "above_valence_edge_in_r2scan_ev": {"mean": 0.32, "standard_deviation": 0.1, "sites": 6}, "notes_on_hse06": ["At 4 of the 6 sites a carrier lies mainly on the film's atoms beyond the defect's first neighbours at charge 0, in a trap that the film has anyway or that the defect made.", "At 2 of the 6 sites the spin changes on the atoms beside the La, and hardly on the La itself."]}], "vertical_levels": [{"from_charge": "0", "to_charge": "−1", "above_valence_edge_in_hse06_ev": {"mean": 1.61, "standard_deviation": 0.19, "sites": 2}, "below_conduction_edge_in_hse06_ev": {"mean": 2.56, "standard_deviation": 0.56, "sites": 2}, "above_valence_edge_by_site_in_hse06_ev": [1.48, null, null, null, null, 1.74], "notes_on_hse06": ["At 4 of the 6 sites there is no value, as a carrier lay away from the defect, the orbital nearest the gap wasn't the defect's, the changed state wasn't found on it, or a calculation failed. The mean leaves such sites out."]}, {"from_charge": "−1", "to_charge": "0", "above_valence_edge_in_hse06_ev": {"mean": 0.12, "sites": 1}, "below_conduction_edge_in_hse06_ev": {"mean": 3.79, "sites": 1}, "above_valence_edge_by_site_in_hse06_ev": [null, null, null, null, null, 0.12], "notes_on_hse06": ["At 5 of the 6 sites there is no value, as a carrier lay away from the defect, the orbital nearest the gap wasn't the defect's, the changed state wasn't found on it, or a calculation failed. The mean leaves such sites out."]}], "states_in_hse06": [{"charge": "0", "sites_by_where_its_carriers_lie": {"some trapped elsewhere in the film": 4, "on or beside the defect": 2}, "sites_where_it_is_the_lowest_of_the_charges_tried_somewhere_in_the_gap": 6, "sites_by_unpaired_electrons": {"1": 6}, "sites_by_element_with_most_spin": {"N": 6}, "the_guests_spin_and_bonds_are_of": "the 2 of these sites with no carrier elsewhere", "spin_on_the_added_La_where_the_state_has_unpaired_electrons": {"mean": 0.06, "standard_deviation": 0.01, "sites": 2}, "bonds_of_the_added_La": {"N": {"mean_number": 5.5, "mean_length_angstrom": 2.45}}, "formation_energy_in_r2scan_ev": {"mean": 3.01, "standard_deviation": 1.48, "sites": 6}}, {"charge": "−1", "sites_where_it_is_the_lowest_of_the_charges_tried_somewhere_in_the_gap": 6, "sites_by_unpaired_electrons": {"0": 6}, "bonds_of_the_added_La": {"N": {"mean_number": 6.8, "mean_length_angstrom": 2.57}}, "formation_energy_in_r2scan_ev": {"mean": 3.33, "standard_deviation": 1.42, "sites": 6}}], "film": {"cells": 6, "atoms_in_a_cell": {"N": 64, "Si": 48}, "atoms_of_all_its_cells_by_number_of_bonds_in_r2scan": {"N": {"2": 9, "3": 355, "4": 20}, "Si": {"4": 277, "5": 11}}, "density_in_r2scan_rvv10_g_per_cm3": 3.07, "static_dielectric_constant_in_r2scan": 8.51, "electronic_dielectric_constant_in_r2scan": 4.21, "gap_in_hse06_ev": 4.21, "gap_in_r2scan_ev": 3.29, "cells_found_to_trap_one_hole_stably_with_nothing_added_in_hse06": "6 of 6", "level_of_that_hole_above_valence_edge_in_hse06_ev": {"mean": 0.37, "standard_deviation": 0.08, "sites": 6}, "cells_found_to_trap_one_electron_stably_with_nothing_added_in_hse06": "6 of 6", "level_of_that_electron_above_valence_edge_in_hse06_ev": {"mean": 3.05, "standard_deviation": 0.23, "sites": 6}}, "run_times": ["a batch of r²SCAN relaxations in our DFT code, 43 runs (112 atoms): 10 to 372 s each on 16 vCPUs (AMD EPYC).", "a batch of HSE06 relaxations in our DFT code, 25 runs (112 atoms): 22 to 680 s each on 16 vCPUs (AMD EPYC).", "a batch of HSE06 single points in our DFT code, 2 runs (112 atoms): 86 to 93 s each on 16 vCPUs (AMD EPYC)."]}